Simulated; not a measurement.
{"formula": "C6H3N2SBr", "space_group": "P-1", "property": "point defect", "of": {"defect": "O on N's site", "site": ["N", "2i", 0.3053, 0.7253, 0.9374]}, "method": {"name": "HSE06 supercell at one k-point, with the atoms held where r²SCAN+rVV10 left them after a search in PBEsol, and corrected for its size", "program": "VASP 6.6.1, with our DFT code for the band gap and the permittivities, and pydefect 0.10.1 for the correction"}, "notes": ["Charges from +1 to −1 were calculated, in a supercell of 104 atoms whose images lie 11.3 Å apart. There, at one mean-value k-point, away from Γ, VASP relaxed twelve defect structures with PBEsol, and then, with r²SCAN+rVV10, the best at each charge that the defect held. A relaxation stops, often at its first step in the second functional, once it is predicted to gain under 4 meV more in the first or 8 meV in the second, and that gain is counted. One that runs out of steps may have up to 50 meV left. The size correction (after Kumagai and Oba) uses a static permittivity of 2.6 to 4.1 by axis. Of two sites it is on the one that is lowest at a charge of +1, by 0.18 eV in PBEsol. Its other charges were started only there, and on another site its levels may differ.", "Only the nearest neighbours are listed, so longer bonds may be left out.", "The remaining notes are on the crystal's structure and ground state.", "In a crystal of molecules, the gap in r²SCAN+rVV10 was typically 35 to 45% narrower than by G₀W₀ in our tests."], "caution": "Some of these results are doubtful; see the notes after them.", "values": {"host_band_gap_eV": 3.25, "stable_charges": [1, 0], "further_charges_may_be_stable": true, "transition_levels": [{"charges": "+1/0", "above_valence_band_eV": 1.02, "below_conduction_band_eV": 2.23}]}, "structure": {"cell": {"a": 6.982, "b": 7.142, "c": 7.582, "alpha": 68.84, "beta": 76.25, "gamma": 69.36}, "sites": [["C", "2i", 0.1661, 0.0702, 0.2378], ["C", "2i", 0.1914, 0.2553, 0.0927], ["C", "2i", 0.2012, 0.8892, 0.1953], ["C", "2i", 0.2539, 0.2609, 0.9057], ["C", "2i", 0.2625, 0.8874, 0.0043], ["C", "2i", 0.2908, 0.0762, 0.8589], ["H", "2i", 0.1224, 0.0733, 0.3839], ["H", "2i", 0.1641, 0.3949, 0.1322], ["H", "2i", 0.2769, 0.4016, 0.7961], ["N", "2i", 0.3053, 0.7253, 0.9374], ["N", "2i", 0.3563, 0.0499, 0.6852], ["S", "2i", 0.378, 0.8088, 0.7125], ["Br", "2i", 0.1789, 0.6375, 0.3869]], "relaxed_in": "r²SCAN+rVV10", "starting_structure": "a measured one from the Crystallography Open Database"}, "ground_state": {"method": "r²SCAN+rVV10", "program": "our DFT code", "energy_above_hull_meV_per_atom": 332, "magnetic_order": "none"}, "notes_on_the_results": {"notes": ["VASP then ran HSE06 on two of the defect's structures and on the perfect cell, with the atoms held. Those are the states that were stable in r²SCAN or might become so, and the hybrid hasn't tested any other charge. The valence-band top is the perfect cell's highest level, moved by r²SCAN's step from its k-point to the true top, and the gap of 3.2 eV is HSE06's by our DFT code.", "As the Fermi level rises through the gap, the defect's charge goes from +1 to 0. (+1/0) lies 1.02 eV above the valence-band top and 2.23 eV below the conduction-band bottom. No negative state was found to be stable in the gap.", "Counting from the valence-band top, the study from r²SCAN+rVV10's energies, in the same gap, has (+1/0) at 1.03 eV.", "At a charge of +1, it has 1 C at 1.34 Å and 1 S at 1.70 Å, where N had 1 C at 1.34 Å and 1 S at 1.61 Å, and lies 0.3 Å off the site. At a charge of 0, with one unpaired electron and 53% of the atoms' spin on one N and one S, it has 1 C at 1.36 Å and 1 S at 1.71 Å, where N had 1 C at 1.34 Å and 1 S at 1.61 Å.", "At a charge of +1, HSE06 leaves a force of 0.7 eV/Å, net of any in the perfect cell, on an atom, so that state might gain up to some tenths of an eV by relaxing.", "At a charge of −1 the extra electrons spread widely from each of the search's usual starting structures that settled in PBEsol, whose conduction band lies too low. A DX centre isn't ruled out.", "HSE06 often makes so wide a gap too narrow, by a few tenths of an eV or, in the widest, by over 2 eV, so levels may lie further from one edge or both than is given, and one just inside the true gap may be missed."], "on_the_method": {"known_error": "Twenty donors' levels were 0.13 eV from measured ones on average, but the eight deeper than 0.1 eV were 0.3 off and the worst 1.2."}}, "run_times": {"this_property": ["Our DFT code, r²SCAN single point, 2 runs (26 atoms): 5 s (36 k-points) and 12 s (120 k-points) on 16 vCPUs (AMD EPYC).", "Our DFT code, r²SCAN single point with band energies, 4 runs (26 atoms): from 7 s (36 k-points, bands at 44 k-points) to 12 s (36 k-points, bands at 145 k-points) on 16 vCPUs, summing to 36 s.", "Our DFT code, HSE06 single point with band energies (26 atoms, 36 k-points, bands at 3 k-points): 2.4 min on 16 vCPUs (Intel Xeon).", "Our DFT code, r²SCAN DFPT Γ-point phonons, permittivity and Born charges with their ground state (26 atoms, 48 k-points, further k-points of its own for the field's response): 69 s on 16 vCPUs (Intel Xeon).", "pydefect, finite-size charge corrections, 12 runs: 2 to 4 s each on 4 vCPUs (AMD EPYC), summing to 30 s.", "Its runs, timed or not, include those on the perfect crystal, and the semilocal search for the defect's structures."]}}